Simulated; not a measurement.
{"formula": "Ca3InN3", "space_group": "Cmcm", "property": "effective masses", "method": {"name": "r²SCAN without spin–orbit coupling or phonons, as the bare bands' conductivity masses, averaged over each edge's carriers at 300 K", "program": "The DFT code and BoltzTraP2 26.3.1"}, "notes": ["A carrier's mass is the harmonic mean over directions.", "The distance to the next band is the least at one k-point, among the states within 0.1 eV of the edge."], "caution": "Some of these results are doubtful; see the notes after them.", "values": {"electron_mass_mₑ": 0.27, "electron_masses_by_direction_mₑ": {"along a": 0.19, "along b": 0.29, "along c": 0.44}, "electron_density_of_states_mass_mₑ": 0.26, "effective_density_of_conduction_states_at_300_K_per_cm3": 3.4e+18, "conduction_bottom_at": "Γ", "distance_to_the_next_conduction_band_eV": 1.26, "hole_mass_mₑ": 0.7, "hole_masses_by_direction_mₑ": {"along b": 0.3, "along c": 1.3, "along a": 6.3}, "hole_density_of_states_mass_mₑ": 1.4, "effective_density_of_valence_states_at_300_K_per_cm3": 4.1e+19, "valence_top_at": "Γ", "distance_to_the_next_valence_band_eV": 0.12}, "structure": {"cell": {"a": 9.132, "b": 10.407, "c": 5.031}, "sites": [["Ca", "4c", 0, 0.1026, 0.25], ["Ca", "8g", 0.2464, 0.3791, 0.25], ["In", "4c", 0, 0.6707, 0.25], ["N", "4c", 0, 0.881, 0.25], ["N", "8g", 0.2227, 0.6233, 0.25]], "relaxed_in": "r²SCAN", "starting_structure": "a calculated one from the Open Quantum Materials Database"}, "ground_state": {"method": "r²SCAN", "program": "dft", "energy_above_hull_meV_per_atom": 57, "magnetic_order": "none"}, "notes_on_the_results": {"notes": ["The gap of these bands, 0.42 eV, is well under HSE06's with spin–orbit coupling, 0.94, so a light band's mass is probably too light.", "The remaining notes are on the crystal's structure and ground state.", "In r²SCAN, a gap as narrow as this crystal's is often half the real one, or less."], "on_the_method": {"known_error": "These bands' gap is far from HSE06's, which our tests don't cover, and a light band's mass can then be off by a factor of two or more."}}, "run_times": {"this_property": ["r²SCAN single point with band energies (14 atoms, 90 k-points, bands at 45 k-points): 25 s on 4 vCPUs (AMD EPYC).", "r²SCAN single point with band energies, 5 runs (14 atoms, 90 k-points): from 13 s (bands at 218 k-points) to 24 s (bands at 320 k-points) on 16 vCPUs (AMD EPYC), summing to 96 s.", "BoltzTraP2, band interpolation and Boltzmann transport (14 atoms, 5 bands, 718 irreducible k-points): 18 s on 4 vCPUs (Intel Xeon).", "Together these used 28 vCPU-minutes."]}}